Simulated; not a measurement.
{"series": "Responses to fields and strains: ZrO2 with 2n Cr on cation sites and n anion vacancies, in a cell of 32 formula units, stress-free", "what_changes": "the number n", "about": "These values are gathered from the members' own records, and the series may have further members that aren't given here. A pair of members is compared in the methods that have both. The methods disagree on it if two put it in opposite orders, each by more than any stated margin, and it's otherwise too close to tell if one is within that margin. Signs are counted likewise. A percentage is null where the mean size is within the margin. Agreement between methods doesn't show that they're right.", "quantities": [{"quantity": "the polar phase's mean static permittivity", "methods_and_checks": ["DFT, for one domain at 0 K, from structures that the learned potential PET-MAD proposed. Each functional has its own relaxations. Against measurements, the static permittivity of stress-free cells in r²SCAN+rVV10 had errors of −31 to +145% (8 values) in HfO2 and its alloys and −11 to +27% (6 values) in ZrO2 and its alloys."], "members": [{"member": "n = 0 (Zr32O64)", "r²SCAN+rVV10": 25.0, "r²SCAN": 25.8, "PBEsol": 26.4, "LDA": 24.5, "HSE06": 24.8}, {"member": "n = 1 (Zr30Cr2O63)", "r²SCAN+rVV10": 24.4, "r²SCAN": 25.1, "PBEsol": 25.8, "LDA": 24.4, "HSE06": 24.2}, {"member": "n = 2 (Zr28Cr4O62)", "r²SCAN+rVV10": 24.6, "r²SCAN": 25.3, "PBEsol": 26.0, "LDA": 24.8, "HSE06": 24.4}, {"member": "n = 3 (Zr26Cr6O61)", "note": "In r²SCAN+rVV10, r²SCAN and HSE06 the polar cell lies 27 to 30% of the way from the pure phase to the tetragonal phase, so its piezoelectric constants can be far from an undistorted one's. The polar phase's ions don't respond linearly to fields of ±1 MV/cm in r²SCAN+rVV10, so its linear values may hold only for much smaller ones.", "r²SCAN+rVV10": 27.8, "r²SCAN": 27.0, "PBEsol": 26.6, "HSE06": 25.8}], "agreement": {"margin": 0.3, "all methods": {"on_each_member's_sign": {"agree": 4, "disagree": 0}, "on_each_pair's_order": {"agree": 2, "disagree": 0, "too_close_to_tell": 4}}, "r²SCAN against r²SCAN+rVV10": {"on_each_member's_sign": {"agree": 4, "disagree": 0}, "on_each_pair's_order": {"agree": 5, "disagree": 0, "too_close_to_tell": 1}, "mean_difference": 0.35, "mean_absolute_difference_as_percent_of_the_mean_size": 2.9, "mean_absolute_difference_in_changes_between_members_as_percent_of_their_mean_size": 45.3}, "PBEsol against r²SCAN+rVV10": {"on_each_member's_sign": {"agree": 4, "disagree": 0}, "on_each_pair's_order": {"agree": 4, "disagree": 0, "too_close_to_tell": 2}, "mean_difference": 0.75, "mean_absolute_difference_as_percent_of_the_mean_size": 5.3, "mean_absolute_difference_in_changes_between_members_as_percent_of_their_mean_size": 73.6}, "HSE06 against r²SCAN+rVV10": {"on_each_member's_sign": {"agree": 4, "disagree": 0}, "on_each_pair's_order": {"agree": 5, "disagree": 0, "too_close_to_tell": 1}, "mean_difference": -0.65, "mean_absolute_difference_as_percent_of_the_mean_size": 2.6, "mean_absolute_difference_in_changes_between_members_as_percent_of_their_mean_size": 50.9}, "LDA against r²SCAN+rVV10": {"on_each_member's_sign": {"agree": 3, "disagree": 0}, "on_each_pair's_order": {"agree": 0, "disagree": 0, "too_close_to_tell": 3}, "mean_difference": -0.1, "mean_absolute_difference_as_percent_of_the_mean_size": 0.9, "mean_absolute_difference_in_changes_between_members_as_percent_of_their_mean_size": 116.7}}}, {"quantity": "the polar phase's e33, in C/m²", "methods_and_checks": ["DFT, for one domain at 0 K, from structures that the learned potential PET-MAD proposed. Each functional has its own relaxations. Signs are for an axis along the polarisation, as counted from the fluorite structure. This quantity wasn't checked against measurements in HfO2 or ZrO2."], "members": [{"member": "n = 0 (Zr32O64)", "r²SCAN+rVV10": -1.66, "r²SCAN": -1.48, "PBEsol": -1.56, "LDA": -1.78, "HSE06": -1.41}, {"member": "n = 1 (Zr30Cr2O63)", "r²SCAN+rVV10": -1.7, "r²SCAN": -1.53, "PBEsol": -1.57, "LDA": -1.79, "HSE06": -1.46}, {"member": "n = 2 (Zr28Cr4O62)", "r²SCAN": -1.02, "PBEsol": -1.06, "LDA": -1.21, "HSE06": -1.04}, {"member": "n = 3 (Zr26Cr6O61)", "note": "In r²SCAN+rVV10, r²SCAN and HSE06 the polar cell lies 27 to 30% of the way from the pure phase to the tetragonal phase, so its piezoelectric constants can be far from an undistorted one's. The polar phase's ions don't respond linearly to fields of ±1 MV/cm in r²SCAN+rVV10, so its linear values may hold only for much smaller ones.", "r²SCAN": -1.52, "PBEsol": -1.53, "HSE06": -1.59}]}, {"quantity": "the polar phase's d33 with its plane clamped, in pm/V", "methods_and_checks": ["DFT, for one domain at 0 K, from structures that the learned potential PET-MAD proposed. Each functional has its own relaxations. Signs are for an axis along the polarisation, as counted from the fluorite structure. This quantity wasn't checked against measurements in HfO2 or ZrO2."], "members": [{"member": "n = 0 (Zr32O64)", "r²SCAN+rVV10": -4.43, "r²SCAN": -3.9, "PBEsol": -4.29, "LDA": -4.76, "HSE06": -3.56}, {"member": "n = 1 (Zr30Cr2O63)", "r²SCAN+rVV10": -4.76, "r²SCAN": -4.29, "PBEsol": -4.58, "LDA": -4.99, "HSE06": -3.96}, {"member": "n = 2 (Zr28Cr4O62)", "r²SCAN": -2.74, "PBEsol": -2.93, "LDA": -3.19, "HSE06": -2.82}, {"member": "n = 3 (Zr26Cr6O61)", "note": "In r²SCAN+rVV10, r²SCAN and HSE06 the polar cell lies 27 to 30% of the way from the pure phase to the tetragonal phase, so its piezoelectric constants can be far from an undistorted one's. The polar phase's ions don't respond linearly to fields of ±1 MV/cm in r²SCAN+rVV10, so its linear values may hold only for much smaller ones.", "r²SCAN": -6.9, "PBEsol": -6.19, "HSE06": -8.5}]}, {"quantity": "the tetragonal phase's mean static permittivity", "methods_and_checks": ["DFT, for one domain at 0 K, from structures that the learned potential PET-MAD proposed. Each functional has its own relaxations. Against measurements, the static permittivity of stress-free cells in r²SCAN+rVV10 had errors of −31 to +145% (8 values) in HfO2 and its alloys and −11 to +27% (6 values) in ZrO2 and its alloys."], "members": [{"member": "n = 0 (Zr32O64)", "r²SCAN+rVV10": 48.7, "r²SCAN": 56.8, "PBEsol": 51.5, "LDA": 40.2, "HSE06": 52.3}, {"member": "n = 1 (Zr30Cr2O63)", "note": "In HSE06 the tetragonal cell has distorted with the cell's own period, and only 76% of the Hf and Zr that could have eight bonds keep them. That can halve its permittivity. The other methods are in a less distorted form.", "r²SCAN+rVV10": 48.8, "r²SCAN": 60.9, "PBEsol": 54.9, "LDA": 40.7, "HSE06": 42.3}, {"member": "n = 2 (Zr28Cr4O62)", "note": "In every method the tetragonal cell has distorted with the cell's own period, and only 38 to 52% of the Hf and Zr that could have eight bonds keep them. That can halve its permittivity. In LDA the tetragonal phase's gap is under 0.6 eV, where a functional's error in the gap can weigh heavily on the responses.", "r²SCAN+rVV10": 26.6, "r²SCAN": 29.6, "PBEsol": 34.9, "LDA": 28.4, "HSE06": 25.5}, {"member": "n = 3 (Zr26Cr6O61)", "note": "In every method the tetragonal cell has distorted with the cell's own period, and only 49 to 55% of the Hf and Zr that could have eight bonds keep them. That can halve its permittivity. In LDA the tetragonal phase's gap is under 0.6 eV, where a functional's error in the gap can weigh heavily on the responses.", "r²SCAN+rVV10": 27.4, "r²SCAN": 28.9, "PBEsol": 30.1, "LDA": 30.3, "HSE06": 30.7}], "agreement": {"margin": 0.4, "all methods": {"on_each_member's_sign": {"agree": 4, "disagree": 0}, "on_each_pair's_order": {"agree": 4, "disagree": 2}}, "r²SCAN against r²SCAN+rVV10": {"on_each_member's_sign": {"agree": 4, "disagree": 0}, "on_each_pair's_order": {"agree": 4, "disagree": 1, "too_close_to_tell": 1}, "mean_difference": 6.17, "mean_absolute_difference_as_percent_of_the_mean_size": 16.3, "mean_absolute_difference_in_changes_between_members_as_percent_of_their_mean_size": 42.0}, "PBEsol against r²SCAN+rVV10": {"on_each_member's_sign": {"agree": 4, "disagree": 0}, "on_each_pair's_order": {"agree": 4, "disagree": 1, "too_close_to_tell": 1}, "mean_difference": 4.97, "mean_absolute_difference_as_percent_of_the_mean_size": 13.1, "mean_absolute_difference_in_changes_between_members_as_percent_of_their_mean_size": 22.9}, "LDA against r²SCAN+rVV10": {"on_each_member's_sign": {"agree": 4, "disagree": 0}, "on_each_pair's_order": {"agree": 5, "disagree": 0, "too_close_to_tell": 1}, "mean_difference": -2.97, "mean_absolute_difference_as_percent_of_the_mean_size": 14.1, "mean_absolute_difference_in_changes_between_members_as_percent_of_their_mean_size": 50.2}, "HSE06 against r²SCAN+rVV10": {"on_each_member's_sign": {"agree": 4, "disagree": 0}, "on_each_pair's_order": {"agree": 5, "disagree": 0, "too_close_to_tell": 1}, "mean_difference": -0.175, "mean_absolute_difference_as_percent_of_the_mean_size": 9.6, "mean_absolute_difference_in_changes_between_members_as_percent_of_their_mean_size": 39.5}}}, {"quantity": "the monoclinic phase's mean static permittivity", "methods_and_checks": ["DFT, for one domain at 0 K, from structures that the learned potential PET-MAD proposed. Each functional has its own relaxations. Against measurements, the static permittivity of stress-free cells in r²SCAN+rVV10 had errors of −31 to +145% (8 values) in HfO2 and its alloys and −11 to +27% (6 values) in ZrO2 and its alloys."], "members": [{"member": "n = 0 (Zr32O64)", "r²SCAN+rVV10": 19.8, "r²SCAN": 20.1, "PBEsol": 20.6, "LDA": 19.5, "HSE06": 19.2}, {"member": "n = 1 (Zr30Cr2O63)", "r²SCAN+rVV10": 19.3, "r²SCAN": 19.7, "PBEsol": 20.6, "LDA": 19.2, "HSE06": 18.9}, {"member": "n = 2 (Zr28Cr4O62)", "r²SCAN+rVV10": 18.9, "r²SCAN": 19.3, "PBEsol": 20.1, "LDA": 19.0, "HSE06": 18.6}, {"member": "n = 3 (Zr26Cr6O61)", "note": "Its own record lists a doubt. In PBEsol the monoclinic phase's gap is under 0.6 eV, where a functional's error in the gap can weigh heavily on the responses.", "r²SCAN+rVV10": 18.8, "r²SCAN": 19.2, "PBEsol": 20.8, "HSE06": 18.4}], "agreement": {"margin": 0.2, "all methods": {"on_each_member's_sign": {"agree": 4, "disagree": 0}, "on_each_pair's_order": {"agree": 1, "disagree": 0, "too_close_to_tell": 5}}, "r²SCAN against r²SCAN+rVV10": {"on_each_member's_sign": {"agree": 4, "disagree": 0}, "on_each_pair's_order": {"agree": 5, "disagree": 0, "too_close_to_tell": 1}, "mean_difference": 0.375, "mean_absolute_difference_as_percent_of_the_mean_size": 2.0, "mean_absolute_difference_in_changes_between_members_as_percent_of_their_mean_size": 8.8}, "PBEsol against r²SCAN+rVV10": {"on_each_member's_sign": {"agree": 4, "disagree": 0}, "on_each_pair's_order": {"agree": 2, "disagree": 0, "too_close_to_tell": 4}, "mean_difference": 1.33, "mean_absolute_difference_as_percent_of_the_mean_size": 6.9, "mean_absolute_difference_in_changes_between_members_as_percent_of_their_mean_size": 108.8}, "HSE06 against r²SCAN+rVV10": {"on_each_member's_sign": {"agree": 4, "disagree": 0}, "on_each_pair's_order": {"agree": 5, "disagree": 0, "too_close_to_tell": 1}, "mean_difference": -0.425, "mean_absolute_difference_as_percent_of_the_mean_size": 2.2, "mean_absolute_difference_in_changes_between_members_as_percent_of_their_mean_size": 26.5}, "LDA against r²SCAN+rVV10": {"on_each_member's_sign": {"agree": 3, "disagree": 0}, "on_each_pair's_order": {"agree": 2, "disagree": 0, "too_close_to_tell": 1}, "mean_difference": -0.1, "mean_absolute_difference_as_percent_of_the_mean_size": 0.9, "mean_absolute_difference_in_changes_between_members_as_percent_of_their_mean_size": 44.4}}}]}